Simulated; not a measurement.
{"title": "Further dissociation, on bare Mo(110): first ZnEt₂ dissociates at its bond to Et; and in this step the fragment gives Et to the face", "sort": "further dissociation", "process": "Steps of this sort occur in chemical vapour and atomic layer deposition. These molecules and this surface are one of many combinations that were calculated for comparison, and need not be a working process.", "equation": "ZnEt* → Zn* + Et*", "notation": "A star marks what is bound to the surface. Et is ethyl.", "surface": "bare Mo(110), carrying the product of ZnEt₂ → ZnEt* + Et*. Its Zn atom is bonded to three Mo of the face's own", "molecules": ["ZnEt₂, diethylzinc (DEZ)"], "series": [{"series": "on several surfaces: first ZnEt₂ dissociates at its bond to Et; and in this step the fragment gives Et to the face", "what_changes": "the surface", "here": "bare Mo(110)"}, {"series": "on bare Mo(110): ZnEt₂ loses one Et after another, the first as it arrives from the gas", "what_changes": "the number of ligands already lost", "here": 1}], "method": {"slab": "The slab was cut from the bulk crystal, with 4 atomic layers. The lowest 2 are held at the bulk's places. The cell has r²SCAN+rVV10's own lattice constants. For this record DFT relaxed all but the 32 held atoms of the slab's 79 (Mo₆₄ZnC₄H₁₀), in a periodic cell of 10.89 by 10.89 Å at 109° (1.12 nm²) that is 25 Å high.", "dft": "Plane-wave PAW DFT in our DFT code, with a cutoff of 510 eV (around which the plane waves fade out), a 3×3 mesh of k-points centred on Γ, Gaussian smearing of 0.2 eV and a dipole correction. Structures were converged on r²SCAN+rVV10's own forces, to 0.03 eV/Å unless a doubt says otherwise, by our optimiser, in which a learned potential only chooses the next point. Each energy is then a single point with a search for lower electronic states, magnetic ones included. The values in rev-vdW-DF2 and RPBE are such single points on r²SCAN+rVV10's structures, and not those methods' own minima or saddles. RPBE has no dispersion term, so can put a state that dispersion binds, as it does a large adsorbed molecule, far too high.", "search": "Paths were searched with the potential PET-MAD (PET-MAD-S 1.6, learned from r²SCAN without spin), with D3(BJ) added. From 3 choices of reacting atoms it relaxed 224 poses with the bonds half made, tried to climb from 32 of them to saddles, and drove the bonds from 20 other starts, and found 25 paths, repeats included. The choices were of these sorts: towards a Mo atom bonded to ten Mo and one Zn; towards a Mo atom bonded to ten Mo. A second learned potential made 155 further searches for saddles. The path that is given began as the second potential's proposal. 8 of the lowest paths were then tried in DFT. The record gives one that runs downhill from the gas if there is one, and otherwise the lowest, preferring those without side reactions. Each saddle has a negative curvature in DFT, and was followed down on both sides. A lower path, or another reaction altogether, may exist.", "zero_point_terms": "They are harmonic, from the vibrations of 11 atoms at and around the reacting bonds, with all the others held. Each is for r²SCAN+rVV10's own states, and needn't suit a method whose value is between others.", "warnings": "The optimiser's points go through the program's interface for dynamics, which can warn of a trajectory's energy whenever the search jumps to an unrelated structure. A real change of electronic state at a given structure shows against its single point, and is then listed as a doubt."}, "known_errors": ["This sort of step hasn't been checked against measurements. Where 17 of our saddles' energies from the gas were set against experiments, mostly for small molecules on silicon and metals, r²SCAN+rVV10 was off by 0.38 eV on average (70% of their mean size), and too low in 16. On the same structures the error was 0.30 eV (55%) in rev-vdW-DF2, 0.28 eV (51%) in RPBE.", "In 97 random steps of this kind, searched with one potential, a second search with twice the tries found a path more than 0.1 eV lower, or one with no barrier, in 16, where barriers averaged 0.9 eV. Three slower ones hadn't ended, and neither search can find a mechanism that wasn't among its routes.", "On our structures, mostly of non-metals, VASP's single points repeated 133 of r²SCAN+rVV10's barriers to 0.008 eV on average (1% of their mean size), and 159 reaction energies to 0.012 eV (1%). A finer k-mesh moved such values by under 0.01 eV on average (under 1%), and by 0.17 eV at most.", "Energies are electronic ones, extrapolated to no smearing, with no zero-point, thermal or entropy terms and no spin–orbit coupling. They hold for this slab and coverage, and the slab's size wasn't varied for this case."], "reacting_bonds": {"site_and_mechanism": "towards a Mo atom bonded to ten Mo and one Zn", "bonds_to_break": ["Zn65–C74"], "pairs_that_the_search_drew_together": ["C74–Mo62"]}, "outcome": "One saddle was found on the path.", "values": [{"quantity": "barrier", "definition": "The energy of the saddle less that of the surface before the step. The path itself starts 0.18 eV above the latter, and no barrier between those two was calculated.", "eV": {"r²SCAN+rVV10": 0.25, "rev-vdW-DF2": 0.29, "RPBE": 0.67}, "agreement": "The slab's 2 methods with dispersion span 0.04 eV, or 16% of r²SCAN+rVV10's value.", "zero_point_term_to_add_eV": {"r²SCAN+rVV10": -0.06}}, {"quantity": "reverse barrier", "definition": "The energy of the saddle less that of the path's end.", "eV": {"r²SCAN+rVV10": 0.72, "rev-vdW-DF2": 0.77, "RPBE": 0.59}, "agreement": "The slab's 2 methods with dispersion span 0.05 eV, or 7% of r²SCAN+rVV10's value.", "zero_point_term_to_add_eV": {"r²SCAN+rVV10": 0.01}}, {"quantity": "reaction energy", "definition": "The energy of the path's end less that of the surface before the step. It's negative where the step releases energy. The product is the minimum in which this path ends, and may not be the lowest.", "eV": {"r²SCAN+rVV10": -0.48, "rev-vdW-DF2": -0.48, "RPBE": 0.08}, "agreement": "The slab's 2 methods with dispersion agree on the sign, and span 0.00 eV, or 0% of r²SCAN+rVV10's value. RPBE, without dispersion, has the opposite sign to r²SCAN+rVV10.", "zero_point_term_to_add_eV": {"r²SCAN+rVV10": -0.07}}, {"quantity": "reaction energy to the lowest product found", "definition": "The same equation's energy, to the lowest product of a separate search over sites and conformers, which a learned potential proposed and DFT relaxed. No path to that product was calculated. This case's series take this value. Its route or site, before it relaxed: towards a Mo atom bonded to ten Mo and one Zn. In it Zn65 is bonded to Mo55, Mo50, Mo51 and Mo54; C74 is bonded to H79, H78, C73, Mo62, Mo58 and Mo63.", "eV": {"r²SCAN+rVV10": -0.63, "rev-vdW-DF2": -0.62, "RPBE": -0.08}, "agreement": "The slab's 2 methods with dispersion agree on the sign, and span 0.01 eV, or 2% of r²SCAN+rVV10's value. RPBE, without dispersion, has the same sign as r²SCAN+rVV10."}], "rate_constants": {"about": "log₁₀ of rates in s⁻¹ over one saddle at one site, by harmonic transition-state theory. Each takes its method's energies, and r²SCAN+rVV10's quantum vibrations of the atoms that the zero-point terms cover, with those under 50 cm⁻¹ raised to that. The spread is that of the methods with dispersion. It isn't the whole error, since tunnelling, other paths, anharmonic motion and the other atoms' entropy are left out. None is given where a barrier is too low for the theory, or from a molecule that the method binds by under 3kT. They haven't been checked against measurements, and aren't rates of growth or etching.", "tables": [{"of": "From the surface before the step over the saddle.", "rates": [{"celsius": 100, "log10_per_second": {"r²SCAN+rVV10": 9.5, "rev-vdW-DF2": 8.9, "RPBE": 3.8}, "spread_in_decades": 0.6}, {"celsius": 200, "log10_per_second": {"r²SCAN+rVV10": 10.0, "rev-vdW-DF2": 9.6, "RPBE": 5.6}, "spread_in_decades": 0.4}, {"celsius": 300, "log10_per_second": {"r²SCAN+rVV10": 10.4, "rev-vdW-DF2": 10.0, "RPBE": 6.7}, "spread_in_decades": 0.4}, {"celsius": 400, "log10_per_second": {"r²SCAN+rVV10": 10.7, "rev-vdW-DF2": 10.4, "RPBE": 7.5}, "spread_in_decades": 0.3}]}, {"of": "Backwards from the path's end over the saddle.", "rates": [{"celsius": 100, "log10_per_second": {"r²SCAN+rVV10": 3.2, "rev-vdW-DF2": 2.6, "RPBE": 5.0}, "spread_in_decades": 0.6}, {"celsius": 200, "log10_per_second": {"r²SCAN+rVV10": 5.4, "rev-vdW-DF2": 4.9, "RPBE": 6.8}, "spread_in_decades": 0.5}, {"celsius": 300, "log10_per_second": {"r²SCAN+rVV10": 6.8, "rev-vdW-DF2": 6.4, "RPBE": 8.0}, "spread_in_decades": 0.4}, {"celsius": 400, "log10_per_second": {"r²SCAN+rVV10": 7.8, "rev-vdW-DF2": 7.5, "RPBE": 8.8}, "spread_in_decades": 0.3}]}]}, "states": {"about": "All of these are r²SCAN+rVV10's, unless a key names another method. An atom's number is its place in the cell, and a bonded neighbour is any atom within about 1.3 times the sum of the covalent radii, which at a saddle can be a mere contact. Energies count from the surface before the step, with any arriving gas far away. An imaginary wavenumber is from DFT's curvature along a direction that the optimiser's model gave, so its size is a lower limit. A d band's centre is taken from 10 eV below the Fermi level to 5 eV above. The dipole is the whole cell's, and is positive where its positive end is on top.", "in_order": [{"state": "the surface before the step", "is": "a minimum", "energy_eV": 0.0, "lengths_Å": {"Zn65–C74": 1.97, "C74–Mo62": 4.35}, "bonded_neighbours_Å": {"Mo62": "10 Mo at 2.66 to 3.16, Zn65 2.72", "Zn65": "C74 1.97, Mo62 2.72, Mo51 2.72, Mo50 2.81", "C74": "H79 1.09, H78 1.10, C73 1.53, Zn65 1.97"}, "bader_charges_e": {"Mo62": -0.05, "Zn65": 0.22, "C74": -0.29}, "work_function_eV": 4.27, "d_band_centres_from_the_fermi_level_eV": {"Mo62": -0.43, "Zn65": -6.78}, "dipole_e_Å": 0.35}, {"state": "the path's start", "is": "a minimum", "energy_eV": 0.18, "lengths_Å": {"Zn65–C74": 2.11, "C74–Mo62": 2.52}}, {"state": "the saddle", "is": "a saddle", "energy_eV": 0.25, "lengths_Å": {"Zn65–C74": 2.21, "C74–Mo62": 2.42}, "imaginary_wavenumber_per_cm": 81, "bonded_neighbours_Å": {"Mo62": "C74 2.42, Zn65 2.54, 10 Mo at 2.65 to 3.25", "Zn65": "C74 2.21, Mo51 2.52, Mo62 2.54, Mo50 2.90, Mo63 3.03", "C74": "H78 1.11, H79 1.12, C73 1.53, Zn65 2.21, Mo62 2.42"}, "bader_charges_e": {"Mo62": 0.2, "Zn65": 0.03, "C74": -0.38}, "work_function_eV": 3.84, "dipole_e_Å": 0.6}, {"state": "the path's end", "is": "a minimum", "energy_eV": -0.48, "lengths_Å": {"Zn65–C74": 3.62, "C74–Mo62": 2.46}, "bonded_neighbours_Å": {"Mo62": "H79 2.06, C74 2.46, Zn65 2.65, 10 Mo at 2.70 to 3.23", "Zn65": "Mo51 2.54, Mo62 2.65, Mo50 2.74", "C74": "H78 1.13, H79 1.14, C73 1.52, Mo58 2.31, Mo57 2.31, Mo62 2.46"}, "bader_charges_e": {"Mo62": 0.13, "Zn65": -0.16, "C74": -0.5}, "work_function_eV": 3.63, "dipole_e_Å": 0.73, "other_bonds_since_the_reactants": "Mo57–C73, Mo57–C74, Mo57–H77, Mo58–C74, Mo58–H78 and Mo62–H79 formed"}]}, "structures": {"about": "Positions in Å of the reacting groups and the atoms that hold them, with the vacuum along +z. The slab is periodic in its plane, so two bonded atoms may be printed a cell apart. The minima and saddles are r²SCAN+rVV10's.", "the path's start": "Mo50 6.39 -2.57 12.59; Mo51 5.47 0.03 12.58; Mo57 1.78 -5.16 12.56; Mo58 0.87 -2.56 12.58; Mo62 3.58 -2.61 12.69; Mo63 2.74 -0.02 12.61; Zn65 4.68 -1.31 14.56; C73 4.35 -4.28 15.55; C74 3.60 -3.01 15.18; H78 2.53 -3.20 15.05; H79 3.60 -2.34 16.07", "the saddle": "Mo50 6.35 -2.58 12.62; Mo51 5.47 0.03 12.58; Mo57 1.78 -5.17 12.55; Mo58 0.89 -2.55 12.62; Mo62 3.59 -2.63 12.66; Mo63 2.73 0.01 12.58; Zn65 4.62 -1.29 14.56; C73 3.49 -4.05 15.67; C74 3.03 -2.75 15.01; H78 1.93 -2.76 14.89; H79 3.10 -1.94 15.78", "the path's end": "Mo50 6.36 -2.63 12.63; Mo51 5.45 0.03 12.54; Mo57 1.80 -5.11 12.71; Mo58 0.81 -2.54 12.61; Mo62 3.61 -2.62 12.68; Mo63 2.73 -0.03 12.61; Zn65 4.94 -1.38 14.60; C73 1.98 -4.75 15.18; C74 2.01 -3.48 14.34; H78 1.20 -2.79 14.70; H79 2.97 -2.92 14.62"}, "run_times": ["search for the lowest product with the learned potential PET-MAD and D3(BJ), 2 runs (79 atoms): 215 to 322 s each on 16 vCPUs (AMD EPYC, Intel Xeon).", "first guesses at the step's saddles with the learned potential PET-MAD and D3(BJ), 2 runs (79 atoms): 261 to 485 s each on 16 vCPUs (AMD EPYC).", "relaxations with a learned potential, and not DFT, 2 runs (79 atoms): 21 to 67 s each on one shared H100.", "checks of the proposed structures with the learned potential PET-MAD and D3(BJ), 3 runs (79 atoms): 16 to 84 s each on 8 vCPUs (AMD EPYC, Intel Xeon).", "r²SCAN+rVV10 relaxation in our DFT code, with the learned potential PET-MAD choosing the steps, 11 runs (64 to 79 atoms): 119 to 445 s each on 16 vCPUs (AMD EPYC, Intel Xeon).", "r²SCAN+rVV10 single point in our DFT code, with a search for lower electronic states, 14 runs (64 to 79 atoms): 464 to 1,164 s each on 16 vCPUs (AMD EPYC, Intel Xeon).", "r²SCAN+rVV10 relaxation of a molecule in our DFT code, with the learned potential PET-MAD choosing the steps (15 atoms): 26 s on 8 vCPUs (AMD EPYC).", "r²SCAN+rVV10 single point of a molecule in our DFT code, with a search for lower electronic states (15 atoms): 30 s on 8 vCPUs (AMD EPYC).", "search for the step's paths with the learned potential PET-MAD and D3(BJ) (79 atoms): 2,600 s on 16 vCPUs (AMD EPYC).", "searches for saddles and their ends with a learned potential, and not DFT, 3 runs (79 atoms): 35 to 130 s each on one shared H100.", "turning groups about their bonds, with no energies: 2 s on 4 vCPUs (AMD EPYC).", "r²SCAN+rVV10 search for saddles and their ends in our DFT code, with the learned potential PET-MAD choosing the steps (79 atoms): 4,875 s on 16 vCPUs (Intel Xeon).", "rev-vdW-DF2 single point in our DFT code, with a search for lower electronic states, 2 runs (79 atoms): 241 to 263 s each on 16 vCPUs (AMD EPYC).", "RPBE single point in our DFT code, with a search for lower electronic states, 2 runs (79 atoms): 262 to 353 s each on 16 vCPUs (AMD EPYC).", "rev-vdW-DF2 single points on 2 structures in our DFT code, with a search for lower electronic states (79 atoms): 1,153 s on 16 vCPUs (AMD EPYC).", "RPBE single points on 2 structures in our DFT code, with a search for lower electronic states (79 atoms): 786 s on 16 vCPUs (AMD EPYC).", "r²SCAN+rVV10 force constants by finite differences in our DFT code, 3 runs (79 atoms): 1,710 to 5,784 s each on 16 vCPUs (AMD EPYC, Intel Xeon)."]}